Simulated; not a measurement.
{"formula": "La4RuSeS2", "space_group": "P2/m", "property": "relaxed structure and formation energy", "method": {"name": "r²SCAN+rVV10", "program": "dft"}, "notes": ["A learned potential took the relaxation's first steps, and DFT finished it. No distortion of lower symmetry was looked for, except any that an order of spins or orbitals brings, so the crystal may be unstable against one.", "The hull is built from a list of measured and predicted phases of these elements, in the same method. Most of those were relaxed by a learned potential and then loosely by DFT, which in a few left the potential's cell as it was.", "In our tests the cohesive energies of 22 transition metals missed by 0.4 eV per atom on average, and a compound carries its elements' errors in proportion.", "The states at the Fermi level are averaged over about 0.1 eV.", "A label such as La1 counts that element's sites, in the structure's order.", "Our list of phases has no other structure of this formula, so none was compared."], "values": {"formation_energy_eV_per_atom": -1.79, "energy_above_hull_meV_per_atom": 67, "cohesive_energy_eV_per_atom": 5.85, "band_gap_eV": 0.0, "states_at_fermi_level_per_eV_per_atom": 0.69, "unenhanced_sommerfeld_coefficient_mJ_per_K2_per_mol_of_atoms": 1.62, "density_g_per_cm3": 6.2, "volume_Å3_per_atom": 26.76, "magnetic_order": "none", "dimensions_of_bonding": 3, "is_polar": false, "nearest_neighbours_Å": {"La–Ru": 2.75, "La–S": 2.92, "La–Se": 3.01}, "neighbours": {"La1": "1 Ru at 2.75 Å, 3 S (2 at 2.97 and 1 at 3.18 Å), 2 Se at 3.06 Å and 7 La at 4.01 to 4.23 Å", "La2": "3 S (1 at 2.92 and 2 at 3.04 Å), 2 Ru at 2.97 Å, 1 Se at 3.01 Å and 7 La at 4.01 to 4.24 Å", "Ru": "6 La (2 at 2.75 and 4 at 2.97 Å) [octahedron]", "Se": "6 La (2 at 3.01 and 4 at 3.06 Å)", "S1": "6 La (2 at 2.92 and 4 at 2.97 Å)", "S2": "6 La (4 at 3.04 and 2 at 3.18 Å)"}, "lowest_mixture_of_other_formulas": [{"formula": "LaS", "space_group": "Fm-3m", "share_of_atoms": 0.5, "formation_energy_eV_per_atom": -2.466, "structure_is_from": "the Materials Project"}, {"formula": "LaSe", "space_group": "Fm-3m", "share_of_atoms": 0.25, "formation_energy_eV_per_atom": -2.274, "structure_is_from": "the Materials Project"}, {"formula": "La2Ru", "space_group": "Pnma", "share_of_atoms": 0.188, "formation_energy_eV_per_atom": -0.296, "structure_is_from": "OQMD"}, {"formula": "Ru", "share_of_atoms": 0.062}], "energy_above_that_mixture_meV_per_atom": 67}, "structure": {"cell": {"a": 7.292, "b": 4.161, "c": 7.403, "beta": 107.63}, "sites": [["La", "2m", 0.2391, 0, 0.775], ["La", "2n", 0.2482, 0.5, 0.2405], ["Ru", "1a", 0, 0, 0], ["Se", "1f", 0, 0.5, 0.5], ["S", "1e", 0.5, 0.5, 0], ["S", "1g", 0.5, 0, 0.5]], "relaxed_in": "r²SCAN+rVV10", "before_relaxation": {"source": "a calculated one from the Alexandria database", "space_group": "P2/m", "cell": {"a": 7.323, "b": 4.173, "c": 7.426, "beta": 107.96}, "sites": [["La", "2m", 0.2439, 0, 0.7713], ["La", "2n", 0.2458, 0.5, 0.2378], ["Ru", "1a", 0, 0, 0], ["Se", "1f", 0, 0.5, 0.5], ["S", "1e", 0.5, 0.5, 0], ["S", "1g", 0.5, 0, 0.5]]}}, "notes_on_the_results": {"notes": ["Through its 2 Se and 3 S, La1 shares edges with 8 La, and corners with 9 La (La–S/Se–La 85 to 180°). Through its 1 Se and 3 S, La2 shares edges with 5 La, and corners with 10 La (La–S/Se–La 85 to 180°). That count leaves out Ru.", "The formation energy is relative to double hcp La, hcp Ru, trigonal Se and orthorhombic S₈.", "No lower state came from starting with parallel or opposed spins."], "on_the_method": {"known_error": "On compounds with a large volume per atom in our tests, it missed measured formation enthalpies by 0.06 eV per atom and volumes by 1.7% on average. Its competing phases and elements may have used any of our builds. Put on one zero, their energies agreed within 0.13 meV per atom in nine of ten, but about one magnetic run in fifty ended in another state."}}, "run_times": {"relaxation_and_ground_state": ["The learned potential PET-MAD, first guess at the structure, which DFT may not use (8 atoms): 10 s on 4 vCPUs (AMD EPYC).", "r²SCAN+rVV10 single point, 2 runs (8 atoms): 13 s (144 k-points, light settings) and 19 s (48 k-points, spin-polarised) on 4 vCPUs (AMD EPYC).", "r²SCAN+rVV10 single point, 9 runs: from 9 s (8 atoms, 384 k-points) to 24 s (16 atoms, 72 k-points, spin-polarised, light settings) on 16 vCPUs (AMD EPYC), summing to 1.8 min.", "r²SCAN+rVV10 relaxation (8 atoms, 200 k-points, 6 steps): 19 s on 16 vCPUs (AMD EPYC).", "r²SCAN+rVV10 single point with band energies (8 atoms, 240 k-points, bands at 311 k-points): 17 s on 16 vCPUs (AMD EPYC).", "Together these used 42 vCPU-minutes."]}}